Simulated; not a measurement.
{"formula": "Hf3ZrO8", "space_group": "P1", "property": "point defect", "of": {"defect": "Nb on Zr's site"}, "method": {"name": "HSE06 supercell at one k-point, with the atoms held where r²SCAN left them after a search in PBEsol, and corrected for its size", "program": "VASP 6.6.1, with our DFT code for the band gap and the permittivities, and pydefect 0.10.1 for the correction", "known_error": "Twenty donors' levels were 0.13 eV from measured ones on average, but the eight deeper than 0.1 eV were 0.3 off and the worst 1.2."}, "notes": ["Charges from +1 to −1 were calculated, in a supercell of 96 atoms whose images lie 10.5 Å apart. There, at one mean-value k-point, away from Γ, VASP relaxed nine defect structures with PBEsol, and then, with r²SCAN, the best at each charge that the defect held. A relaxation stops, often at its first step in the second functional, once it is predicted to gain under 4 meV more in the first or 8 meV in the second, and that gain is counted. One that runs out of steps may have up to 50 meV left. The size correction (after Kumagai and Oba) uses a static permittivity of 20 to 25 by axis.", "Where Nb has a partly filled d or f shell, its levels are less sure, since its structures and spins are r²SCAN's, and a hybrid too can misplace such a shell.", "Each charge's spin was chosen in PBEsol, at a k-point that splits degenerate levels, so a higher one may be the true one. Only the nearest neighbours are listed, so longer bonds may be left out.", "The remaining notes are on the crystal's structure and ground state.", "The gap in r²SCAN is typically 20 to 30% too narrow, by our tests."], "caution": "Some of these results are doubtful; see the notes after them.", "values": {"host_band_gap_eV": 5.78, "stable_charges": [1, 0, -1], "transition_levels": [{"charges": "+1/0", "above_valence_band_eV": 3.59, "below_conduction_band_eV": 2.19}, {"charges": "0/-1", "above_valence_band_eV": 4.2, "below_conduction_band_eV": 1.59}]}, "structure": {"cell": {"a": 5.041, "b": 5.069, "c": 5.256, "alpha": 90.09, "beta": 90.01, "gamma": 90.15}, "sites": [["Hf", "1a", 0, 0, 0], ["Hf", "1a", 0, 0.5007, 0.4353], ["Hf", "1a", 0.5346, 0.5004, 0.9356], ["Zr", "1a", 0.5329, 0.0008, 0.4989], ["O", "1a", 0.1954, 0.1417, 0.3358], ["O", "1a", 0.2008, 0.6429, 0.1035], ["O", "1a", 0.3369, 0.1406, 0.8374], ["O", "1a", 0.3373, 0.6371, 0.6027], ["O", "1a", 0.7301, 0.2514, 0.1981], ["O", "1a", 0.7312, 0.7498, 0.2353], ["O", "1a", 0.8069, 0.2504, 0.7001], ["O", "1a", 0.8076, 0.7491, 0.7367]], "relaxed_in": "r²SCAN", "starting_structure": "an ordered model of a disordered alloy, made by putting other elements into a structure from the Materials Project or the Crystallography Open Database and relaxing it with the learned potential PET-OMat"}, "ground_state": {"method": "r²SCAN", "program": "our DFT code", "energy_above_hull_meV_per_atom": 20, "magnetic_order": "none"}, "repeats": [{"of": "the study of a defect in HSE06", "report": ["Our DFT code repeated one HSE06 run for each charge that counts, on the structure that was picked from VASP's runs, with its own PAW files. Counting from the valence-band top, it has (+1/0) at 3.80 eV (3.59 eV); (0/−1) at 4.41 eV (4.20 eV). VASP's values are in brackets. The gap, the step from the supercell's k-point to the true valence-band top and the permittivity weren't repeated. Our DFT code's orbitals weren't examined, so VASP's runs decide which states count."], "run_times": {"this_calculation": ["Our DFT code, HSE06 single point, 4 runs (96 atoms, 1 k-point): from 85 s (charged cell) to 4.8 min (spin-polarised) on 16 vCPUs (AMD EPYC), summing to 12 min.", "pydefect, finite-size charge corrections, 2 runs: 3 s each on 4 vCPUs (AMD EPYC).", "Our DFT code, r²SCAN single point with band energies (12 atoms, 128 k-points, bands at 26 k-points): 20 s on 4 vCPUs (AMD EPYC).", "Together these used 3.1 vCPU-hours."]}}], "notes_on_the_results": {"notes": ["VASP then ran HSE06 on three of the defect's structures and on the perfect cell, with the atoms held. Those are the states that were stable in r²SCAN or might become so, and the hybrid hasn't tested any other charge. The valence-band top is the perfect cell's highest level, moved by r²SCAN's step from its k-point to the true top, and the gap of 5.8 eV is HSE06's by our DFT code. These values leave out spin–orbit coupling, which narrows the ground state's gap by 0.03 eV.", "As the Fermi level rises through the gap, the defect's charge goes from +1 to 0, then −1. (+1/0) lies 3.59 eV above the valence-band top and 2.19 eV below the conduction-band bottom. (0/−1) lies 4.20 eV above the valence-band top and 1.59 eV below the conduction-band bottom.", "Counting from the valence-band top, the study from r²SCAN's energies, in the same gap, has (+1/0) at 3.75 eV; (0/−1) at 4.20 eV.", "At a charge of +1, it has 7 O at 1.93 to 2.25 Å, where Zr had 7 O at 2.04 to 2.26 Å. At a charge of 0, with one unpaired electron and 92% of the atoms' spin on one Nb, it has 7 O at 2.05 to 2.26 Å, where Zr had 7 O at 2.04 to 2.26 Å. At a charge of −1, with two unpaired electrons and 92% of the atoms' spin on one Nb, it has 7 O at 2.14 to 2.33 Å, where Zr had 7 O at 2.04 to 2.26 Å.", "HSE06 often makes so wide a gap too narrow, by a few tenths of an eV or, in the widest, by over 2 eV, so levels may lie further from one edge or both than is given, and one just inside the true gap may be missed."]}, "run_times": {"this_property": ["Our DFT code, r²SCAN single point (12 atoms, 90 k-points): 11 s on 4 vCPUs (AMD EPYC).", "Our DFT code, HSE06 single point with band energies (12 atoms, 36 k-points, bands at 2 k-points): 37 s on 16 vCPUs (AMD EPYC).", "Our DFT code, r²SCAN single point with band energies (12 atoms, 128 k-points, bands at 4 k-points): 13 s on 4 vCPUs (AMD EPYC).", "Our DFT code, r²SCAN DFPT Γ-point phonons, permittivity and Born charges with their ground state (12 atoms, 90 k-points, 90-point k-mesh for the density and further k-points of its own for the field's response): 76 s on 16 vCPUs (Intel Xeon).", "pydefect, finite-size charge corrections, 11 runs: 2 to 3 s each on 4 vCPUs (AMD EPYC), summing to 29 s.", "Its runs, timed or not, include those on the perfect crystal, and the semilocal search for the defect's structures."]}}